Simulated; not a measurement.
{"formula": "Rb2LaScS4", "space_group": "P2/m", "property": "orbital make-up of the electronic states", "method": {"name": "r²SCAN+rVV10, with Löwdin's projections of the states", "program": "our DFT code", "known_error": "In our tests on 61 crystals, our DFT code and VASP agreed within 0.05 eV on a centre and 1 point on a share nine times in ten, but another choice of orbitals often changes a share by 10 to 60% of itself, and typically moves a centre by 0.1 eV, or by 0.3 for an early metal's d and 0.7 for a metal's p."}, "notes": ["Our DFT code projects the states on free atoms' orbitals, made orthogonal by Löwdin's method, and our own script averages over energy, so counts and shares are approximate.", "A shell's centre is the mean energy of the middle 80% of its filled states, over all its element's atoms, and its marks are the means around their 10% and 90% points. Its count includes its share of the bonds, so a formally empty shell has one too.", "Energies are from the valence-band top, and states are counted down to −12 eV, or −17 for Rb 4p, La 5d, Sc 3d and S 3p. A shell may have gaps between its marks, so its centre is a mean and needn't be a level. Weight in a distant band can pull a mark far out, and the centre too.", "The shares of the highest filled and the lowest empty state are means over any states that are degenerate with them. Those within 0.3 eV can differ, since a flatter band nearby can outweigh that state.", "The rest of the states lies in shells that aren't named, such as most elements' outer s, or in no orbital, as between the atoms. Most metals' empty p shells aren't projected on, so their neighbours' counts and shares take in part of that weight.", "The d shells of La and Sc are wide enough to take in part of the neighbours' states, so their weight in the filled states can be too high.", "The f shell of La is empty in the free atom, so its count is mixed in from other states, and its weight in the filled states depends much on the projection.", "These states are calculated without spin–orbit coupling, which would split Rb 4p.", "The remaining notes are on the crystal's structure and ground state.", "The gap in r²SCAN+rVV10 is typically 20 to 30% too narrow, by our tests."], "structure": {"cell": {"a": 7.057, "b": 4.069, "c": 7.941, "beta": 107.07}, "sites": [["Rb", "1a", 0, 0, 0], ["Rb", "1e", 0.5, 0.5, 0], ["La", "1f", 0, 0.5, 0.5], ["Sc", "1g", 0.5, 0, 0.5], ["S", "2m", 0.2566, 0, 0.696], ["S", "2n", 0.2909, 0.5, 0.3122]], "relaxed_in": "r²SCAN+rVV10", "starting_structure": "a calculated one from the Alexandria database"}, "values": {"filled_shells": {"Rb 4p": {"electrons_per_atom": 6.0, "centre_eV": -10.27, "lower_mark_eV": -11.1, "upper_mark_eV": -9.7}, "La 5d": {"electrons_per_atom": 1.8, "centre_eV": null, "lower_mark_eV": null, "upper_mark_eV": -1.0}, "La 4f": {"electrons_per_atom": 0.2, "centre_eV": -0.85, "lower_mark_eV": -4.3, "upper_mark_eV": -0.3}, "Sc 3d": {"electrons_per_atom": 1.5, "centre_eV": null, "lower_mark_eV": null, "upper_mark_eV": -0.9}, "S 3p": {"electrons_per_atom": 5.0, "centre_eV": -1.39, "lower_mark_eV": -2.5, "upper_mark_eV": -0.4}}, "shares_within_0.3_eV_of_the_valence_band_top_percent": {"S 3p": 91, "La 4f": 3, "La 5d": 1, "Sc 3d": 1, "the rest": 3}, "shares_within_0.3_eV_of_the_conduction_band_bottom_percent": {"Sc 3d": 54, "La 5d": 23, "S 3p": 7, "La 4f": 1, "the rest": 15}, "shares_of_the_highest_filled_state_percent": {"S 3p": 93, "La 4f": 4, "the rest": 2}, "shares_of_the_lowest_empty_state_percent": {"Sc 3d": 52, "La 5d": 27, "S 3p": 7, "the rest": 15}}, "ground_state": {"method": "r²SCAN+rVV10", "program": "our DFT code", "energy_above_hull_meV_per_atom": 43, "magnetic_order": "none"}, "notes_on_the_results": {"notes": ["Part of La 5d lies far down, among the s bands, which pull its lower mark down to −11.2 eV, and can pull its centre too, which comes out at −2.97 eV, so neither is given as a value.", "Part of Sc 3d lies far down, among the s bands, which pull its lower mark down to −7.7 eV, and can pull its centre too, which comes out at −1.88 eV, so neither is given as a value.", "The highest energy at which Rb 4p holds most of the states is −9.46 eV, and the next band begins 6.20 eV above that."]}, "run_times": {"this_property": ["Our DFT code, r²SCAN+rVV10 single point with density of states (8 atoms, 96 k-points, 1,008-point k-mesh for the density of states): 36 s on 16 vCPUs (Intel Xeon)."]}}